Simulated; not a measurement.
{"formula": "YNb4N6", "space_group": "Cmcm", "property": "Bader charges", "method": {"name": "r²SCAN, with Bader's analysis of the density", "program": "our DFT code", "known_error": "In our tests on over 100 crystals, our DFT code's and VASP's mean charges of an element differed by 0.01 e in the median, and by about 0.3 e at most, in perchlorates, where our DFT code's match a calculation with all the electrons."}, "notes": ["Sites are numbered by element in the order of the structure's list, and are given only where an element's atoms differ by 0.05 e or more.", "A Bader charge is not an oxidation state: in a salt it's usually smaller, and in an alloy it also counts how the atoms share the space.", "Our own script averages the atoms' charges, and gives any maximum of the density on a bond between two like atoms of a non-metal or metalloid to those atoms.", "Electrons between the atoms, as in an electride, count as an atom's unless the density has a maximum there."], "structure": {"cell": {"a": 3.12, "b": 10.215, "c": 15.671}, "sites": [["Y", "4c", 0, 0.1543, 0.25], ["Nb", "8f", 0, 0.1015, 0.6314], ["Nb", "8f", 0, 0.3521, 0.5417], ["N", "4a", 0, 0, 0], ["N", "4c", 0, 0.8295, 0.25], ["N", "8f", 0, 0.2664, 0.0937], ["N", "8f", 0, 0.4625, 0.6582]], "relaxed_in": "r²SCAN", "starting_structure": "a calculated one from the Alexandria database"}, "values": {"mean_charges_e": {"Y": 2.05, "Nb": 2.04, "N": -1.7}, "charges_of_unlike_sites_e": {"Nb1": 2.23, "Nb2": 1.85, "N1": -1.78, "N2": -1.59, "N3": -1.75, "N4": -1.67}, "mean_basin_volumes_Å3": {"Y": 12.0, "Nb": 10.6, "N": 11.8}}, "ground_state": {"method": "r²SCAN", "program": "our DFT code", "energy_above_hull_meV_per_atom": 36, "magnetic_order": "none"}, "run_times": {"this_property": ["Our DFT code, r²SCAN single point with Bader charges (22 atoms, 384 k-points): 20 s on 16 vCPUs (Intel Xeon)."]}}